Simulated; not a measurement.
{"formula": "SrPdCuGa2", "space_group": "P4/nmm", "property": "Bader charges", "method": {"name": "r²SCAN, with Bader's analysis of the density", "program": "our DFT code", "known_error": "In our tests on over 100 crystals, our DFT code's and VASP's mean charges of an element differed by 0.01 e in the median, and by about 0.3 e at most, in perchlorates, where our DFT code's match a calculation with all the electrons."}, "notes": ["Sites are numbered by element in the order of the structure's list, and are given only where an element's atoms differ by 0.05 e or more.", "A Bader charge is not an oxidation state: in a salt it's usually smaller, and in an alloy it also counts how the atoms share the space.", "Our own script averages the atoms' charges, and gives any maximum of the density on a bond between two like atoms of a non-metal or metalloid to those atoms.", "Electrons between the atoms, as in an electride, count as an atom's unless the density has a maximum there."], "structure": {"origin_choice": 2, "cell": {"a": 4.24, "c": 10.651}, "sites": [["Sr", "2c", 0.25, 0.25, 0.2558], ["Pd", "2a", 0.75, 0.25, 0], ["Cu", "2c", 0.25, 0.25, 0.6279], ["Ga", "2b", 0.75, 0.25, 0.5], ["Ga", "2c", 0.25, 0.25, 0.8691]], "relaxed_in": "r²SCAN", "starting_structure": "a calculated one from the Open Quantum Materials Database"}, "values": {"mean_charges_e": {"Sr": 1.38, "Pd": -0.69, "Cu": -0.6, "Ga": -0.05}, "charges_of_unlike_sites_e": {"Ga1": -0.14, "Ga2": 0.05}, "mean_basin_volumes_Å3": {"Sr": 18.3, "Pd": 21.5, "Cu": 18.7, "Ga": 18.6}}, "ground_state": {"method": "r²SCAN", "program": "our DFT code", "energy_above_hull_meV_per_atom": 35, "magnetic_order": "none"}, "run_times": {"this_property": ["Our DFT code, r²SCAN single point with Bader charges (10 atoms, 432 k-points): 34 s on 4 vCPUs (AMD EPYC)."]}}